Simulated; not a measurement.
{"formula": "Yb5O4(SeO3)2Cl3", "space_group": "C2/m", "property": "refractive index and optical absorption", "method": {"name": "r²SCAN by independent particles, moved to HSE06's gap, without excitons, local fields, phonons or spin–orbit coupling", "program": "dft", "known_error": "We have no test on compounds of ytterbium, and in our tests on 54 other crystals with direct gaps over 1.2 eV, it missed the refractive index measured below the gap by 3% on average."}, "notes": ["Spin–orbit coupling, which is left out, splits a partly filled f shell, and may change the gap and this spectrum markedly.", "The onsets share the error of HSE06's gap. We have no test on such magnets, and in our tests on 44 magnetic insulators of 3d metals HSE06 missed the measured gap by 0.7 eV on average.", "The remaining notes are on the crystal's structure and ground state.", "r²SCAN binds trivalent Yb too weakly, by about 0.6 eV for each Yb atom beyond its usual error, and divalent YbCl₂ by 0.4, in our tests against measurement. It also puts Yb's filled 4f levels too high, which narrows the gap of a compound of divalent Yb or closes it.", "Beside the open 4f shell of trivalent Ce, Eu or Yb, the gap in r²SCAN usually opens at the 4f levels, and was 4 to 8 times too narrow in our tests on five oxides.", "With spin–orbit coupling a gap in r²SCAN is usually too narrow, so it needn't be nearer the real one than the gap without.", "r²SCAN can choose the wrong magnetic order, or give one to a crystal that really has none."], "caution": "Some of these results are doubtful; see the notes after them.", "structure": {"cell": {"a": 11.876, "b": 5.374, "c": 9.718, "beta": 91.13}, "sites": [["Yb", "2a", 0, 0, 0], ["Yb", "4i", 0.2874, 0, 0.8961], ["Yb", "4i", 0.4042, 0, 0.2328], ["Se", "4i", 0.0945, 0, 0.3184], ["Cl", "2d", 0, 0.5, 0.5], ["Cl", "4i", 0.1633, 0, 0.6524], ["O", "4i", 0.2317, 0, 0.2943], ["O", "8j", 0.0601, 0.2402, 0.2031], ["O", "8j", 0.1436, 0.2546, 0.9408]], "relaxed_in": "r²SCAN", "starting_structure": "a guess, made by putting other elements into another crystal's structure, and relaxing or resizing it with learned potentials"}, "values": {"refractive_index_at_long_wavelengths": 1.86, "electronic_permittivity": 3.46, "refractive_index_at_589_nm": 1.89, "refractive_index_at_589_nm_by_polarisation": {"at 29° from c": 1.83, "along b": 1.91, "at 30° from a": 1.93}, "birefringence_at_long_wavelengths": 0.096, "birefringence_at_589_nm": 0.105, "abbe_number": 38, "onset_of_direct_absorption_at_1_per_μm_eV": 3.94, "onset_above_band_gap_eV": 0.02, "onset_of_direct_absorption_at_10_per_μm_eV": 4.27, "direct_absorption_at_589_nm_per_μm": 0, "efficiency_of_an_ideal_solar_cell_0.5_μm_thick_by_direct_absorption_percent": 0.0}, "ground_state": {"method": "r²SCAN", "program": "dft", "energy_above_hull_meV_per_atom": 0, "magnetic_order": "antiferromagnetic", "kind_of_order_is_decided_in_this_method": false}, "notes_on_the_results": {"notes": ["The shift to HSE06's gap, of 3.44 eV, is probably set by d or f levels. It would then be false for the other transitions, and this spectrum far from the real one.", "Every transition is moved up by 3.44 eV, which makes the least direct gap 3.94 eV, as in HSE06. The band gap in HSE06 is 3.92 eV, and without phonons nothing is absorbed between the two.", "The transition across r²SCAN's least direct gap is forbidden or nearly so: its Kane energy 2|p|²/m is under 0.01 eV. No transition at that point up to 3.0 eV higher has a mean Kane energy of 1 eV.", "Some polarisation reaches 1 per μm at 3.94 eV, and at 4.21 eV all of them do, a spread of 0.27 eV. The first polarisation lies at 19° from c and the last at 16° from a, 88° apart.", "Up to 11 eV, the mean ε₂, smoothed by 0.1 eV, has a peak of 1.0 at 5.1 eV.", "The shift exceeds the gap that it corrects, so the strength of the absorption near the edge is uncertain. Where that absorption is strong, the index is uncertain too, even at long wavelengths. In a magnet one shift for all transitions is crude, and those within an ion's own shell, which colour many such crystals, are missing. Local fields, which are strong in a molecule or a molecular ion, would lower the index most along its bonds, and can halve the birefringence. r²SCAN misplaces the f levels of Yb, so the transitions from or to them are unreliable.", "The remaining notes are on the crystal's structure and ground state.", "The magnetic order is undecided, since the lowest states are too close to rank with confidence.", "The gap depends on the order: in r²SCAN and on the same k-points, another state, with a net moment of 1.0 μB per formula unit, has a gap that is 0.09 eV narrower.", "The magnetic order is in doubt, since the runs that ranked the orders may have filled the orbitals differently.", "The ground state's band edges weren't searched for again with spin–orbit coupling, so its gap with that may be too wide."]}, "run_times": {"this_property": ["HSE06 single point with band energies, with its SCF unconverged (40 atoms, 16 k-points, bands at 5 k-points, spin-polarised): 9.2 min on 32 vCPUs (Intel Xeon).", "HSE06 single point with band energies (40 atoms, 16 k-points, bands at 5 k-points, spin-polarised): 40 min on 32 vCPUs (Intel Xeon).", "r²SCAN single point with independent-particle optics, 2 runs (40 atoms, 80 k-points, spin-polarised): 7.1 min (1 k-point for the optics, 97 empty bands) and 99 min (178 empty bands, k·p interpolation between the k-points) on 16 vCPUs (Intel Xeon).", "Together these used 54 vCPU-hours."]}}